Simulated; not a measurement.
{"formula": "MnRu2As", "space_group": "Fm-3m", "property": "Mössbauer parameters", "of": {"nucleus": "99Ru"}, "method": {"name": "r²SCAN", "program": "dft", "known_error": "In our tests its isomer shifts missed 11 measured ones by 0.06 mm/s on average, of a range of 1.9."}, "notes": ["The parameters are for atoms at rest. Velocities are for the γ ray of 89.4 keV. The coupling is eQVzz, for the excited level's tabulated quadrupole moment Q of +231 mb (Stone, IAEA, INDC(NDS)-0833, 2021).", "The hyperfine field rests on the calculated magnetic order, leaves out its orbital and dipolar parts, which can be as large, and isn't given as a value. In our tests on two oxides, with parallel spins, it was 0.9 and 2.9 times the measured one.", "The isomer shift is against Ru metal, from the density at the nucleus by a straight line that is fitted to the measured shifts of 11 sites. Four of those are complex ions, which we calculated in salts of our own choice. We haven't compared this nucleus's calculated couplings with measured ones.", "The gradients are those of the magnetic state, whose order, uneven filling of the orbitals or slight distortion can give a site a gradient or an asymmetry that the structure's symmetry forbids.", "The remaining notes are on the crystal's structure and ground state.", "r²SCAN can give a metal moments that are too large, or that the real one lacks, and can choose the wrong order."], "caution": "The crystal's structure or ground state is in some doubt; see the notes after the results.", "structure": {"cell": {"a": 6.004}, "sites": [["Mn", "4a", 0, 0, 0], ["Ru", "8c", 0.25, 0.25, 0.25], ["As", "4b", 0.5, 0.5, 0.5]], "relaxed_in": "r²SCAN", "starting_structure": "a calculated one from the Alexandria database"}, "values": {"sites": {"Ru": {"isomer_shift_mm_per_s": -0.59, "quadrupole_coupling_mm_per_s": 0.09, "Vzz_1e21_V_per_m2": 1.11, "asymmetry": 0, "Vzz_axis": "along ⟨111⟩ (along its bonds to As and Mn)", "contact_hyperfine_field_T": null}}}, "ground_state": {"method": "r²SCAN", "program": "dft", "energy_above_hull_meV_per_atom": 74, "magnetic_order": "antiferromagnetic", "kind_of_order_is_decided_in_this_method": false}, "notes_on_the_results": {"notes": ["At Ru the calculation gives a contact hyperfine field of size 8.0 T.", "By Löwdin's projections, Ru's d orbitals hold 7.59 electrons, and dxy + dx²−y² − (dxz + dyz)/2 − dz² is +0.02, with z along the axis of Vzz. These counts move charge from anions to cations, so they compare only between sites with like neighbours, and to about 0.03 electron. A positive imbalance makes Vzz more positive, but uneven p orbitals, which aren't counted, often outweigh it.", "The structure's symmetry would allow no gradient at Ru, but the magnetic order, or a distortion too slight to be shown, breaks that symmetry.", "The remaining notes are on the crystal's structure and ground state.", "The magnetic order is undecided, since the lowest states are too close to rank with confidence.", "In its magnetic order, a distortion strains the crystal by up to 0.6% and shifts atoms by up to 0.03 Å, which is averaged out in the structure that is given."]}, "run_times": {"this_property": ["r²SCAN single point with electric field gradients, 2 runs (8 atoms, spin-polarised): 18 s (1,728 k-points) and 36 s (4,000 k-points) on 16 vCPUs (AMD EPYC).", "r²SCAN single point (8 atoms, 2,048 k-points, spin-polarised): 30 s on 16 vCPUs (AMD EPYC).", "Together these used 22 vCPU-minutes."]}}